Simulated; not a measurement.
{"formula": "MoSe2", "space_group": "P6_3/mmc", "property": "the gap and the moments in a hybrid functional", "method": {"name": "a hybrid functional, starting from the crystal as relaxed in r²SCAN+rVV10", "program": "dft", "settings": {"hybrid": "r2SCAN0"}, "run_in": "r²SCAN0", "as_run": ["The DFT code calculated the crystal as relaxed in r²SCAN+rVV10, with no atom moved, in r²SCAN0, which has 25% exact exchange at every range, with the rest of exchange and correlation from r²SCAN."], "in_general": "Bands and any moments are made self-consistent in the hybrid from the ground state's magnetic order, with atoms held and without spin–orbit coupling. The less a crystal screens, the more exact exchange it needs. In our tests against 125 nonmagnetic solids' measured gaps, HSE06 was mostly nearer where PBE0 gave under 5 eV, which averaged 0.5 too wide. PBE0 was nearer above. Beyond 6.5 eV both fell short. The DFT code gives the levels and the moments, and our own scripts find the band edges among them."}, "notes": ["The DFT code calculated the crystal as relaxed in r²SCAN+rVV10, with no atom moved, in r²SCAN0, which has 25% exact exchange at every range, with the rest of exchange and correlation from r²SCAN."], "values": {"band_gap_by_r²SCAN0_in_eV": 2.15}, "structure": {"cell": {"a": 3.305, "c": 13.092}, "sites": [["Mo", "2c", "1/3", "2/3", 0.25], ["Se", "4f", "1/3", "2/3", 0.6234]], "relaxed_in": "r²SCAN+rVV10", "starting_structure": "a calculated one from the Materials Project"}, "notes_on_the_results": {"notes": ["Band gap (r²SCAN0): 2.15 eV, indirect, from Γ to a point near k = (0.18, 0.18, 0). The least direct gap is 2.51 eV, at K. r²SCAN+rVV10's own gap is 0.98 eV, and its least direct gap is 1.49 eV. Here k is in the reciprocal axes of the conventional cell."]}, "run_times": {"this_calculation": ["r²SCAN0 single point (6 atoms, 128 k-points): 32 s on 16 vCPUs (Intel Xeon).", "r²SCAN0 single point with band energies (6 atoms, 128 k-points, bands at 3 k-points): 24 s on 16 vCPUs (AMD EPYC).", "Together these used 15 vCPU-minutes."]}}